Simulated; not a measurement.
{"film": "amorphous InGaZnO₄ (cooled at 3 K/ps)", "defect": "none", "method": "Plane-wave PAW DFT in VASP 6.6.1, with the potentials In_d, Ga_d_GW, Zn, O and H, at 450 eV, in a periodic amorphous cell of about 72 metal atoms, made self-consistent at the one k-point (¼, ¼, ¼). Each run begins with a rough one in PBEsol, which in a charged cell gives a BRMIX warning, as it starts from neutral atoms. Every run is a single point at a structure that r²SCAN relaxed in our DFT code, in a cell that a learned potential had quenched. The O K edge is the absorption of X-rays by one O's 1s electron, in the dipole approximation, as the mean of three polarisations. The cell is made self-consistent, without spin, with a whole 1s electron or half of one taken from that O and from the cell, in the meta-GGA r²SCAN or LAK. With that density held, the empty levels are found at four special k-points. A line's energy is its level, plus the cost in total energy of the whole hole in the same functional, plus one constant for each method, which puts crystalline ZnO's highest peak at 537.6 eV, the median of seven published spectra, which span 1.1 eV. Lines are Gaussians, 1 eV wide at half height, and there are no vibrations or excitations of a second electron. Everything is for 528 to 548 eV. The edge is where the cross-section first reaches 0.25 Mb, the mean energy is weighted by it, and a peak is a maximum that stands out by 3% of the highest. An initial-state shift is the depth of r²SCAN's 1s level with no hole, less the mean in the perfect cell. The O were drawn at random. In, Ga and Zn count as bonded to O within 2.65, 2.35 and 2.5 Å, and to H within 2.45, 2.2 and 2.25, and H to O within 1.3.", "film's_making": "The film is modelled by 8 cubic, periodic and stoichiometric cells of 168 atoms, with no surface and no hydrogen of their own. A learned potential cooled each from a melt, at 3 K/ps from 1,900 to 700 K, at no pressure. r²SCAN relaxed the cells to zero pressure, though a cube keeps a shear stress of about 1 GPa, and aged them: it put a vacancy (neutral, and +2) or a proton at each O, or a hydride beside each metal atom, relaxed, undid that and relaxed again, and kept any form that was over 0.04 eV lower with no O–O or metal–metal bond. A wider search can still find lower ones. A sputtered or ALD film isn't made so, and its structure may differ.", "known_errors": "At three sites in r²SCAN with a whole hole, a 3×3×3 mesh in place of the four k-points changed the cross-section by 1% on average, and moved the edge and peaks by at most 0.1 eV, though a faint peak can come or go. No larger cell was tried, and no second code has repeated a spectrum.", "lab_check": "Six measured peaks of crystalline β-Ga₂O₃, In₂O₃ and Mg(OH)₂ were compared with our nearest ones. On the scale that we had fixed beforehand, from the highest peaks of ZnO and MgO, r²SCAN's with a whole hole were 1.0 eV off on average, or 30% of the peaks' spacing, which misses our bar of 15%. That matched different peaks of MgO, so after seeing the spectra we set the scale here on ZnO alone. On it the miss is 0.5 eV (15%) with a whole hole in either functional, which is no fresh test. Half a hole does as well on the oxides, but gives no separate first peak in the hydroxide. The heights weren't checked, and we found no measured spectrum of a film like these or of a defect.", "series": "O K edges: perfect cells of amorphous InGaZnO₄ (cooled at 3 K/ps)", "cell": {"name": "cell 4", "atoms": "In24 Ga24 Zn24 O96", "side_Å": 12.76, "film's_density_g/cm³": 5.88}, "atoms": [{"O": "atom 123", "neighbours_(and_how_many_O_each_metal_has)": "Zn at 2.14 Å (4 O), In at 2.28 Å (6 O), In at 2.30 Å (6 O), In at 2.33 Å (6 O), In at 2.42 Å (6 O)", "initial-state_shift_in_r²SCAN_eV": 0.07, "cross-section_in_Mb_at_every_0.5_eV_from_528_eV": {"r²SCAN, whole hole": "0.00 0.00 0.00 0.00 0.00 0.01 0.05 0.16 0.38 0.75 1.21 1.46 1.17 0.83 0.74 0.72 0.70 0.64 0.61 0.63 0.64 0.60 0.58 0.56 0.58 0.57 0.51 0.40 0.34 0.30 0.25 0.22 0.22 0.23 0.25 0.26 0.25 0.25 0.25 0.28 0.29"}, "peaks_in_eV_(and_Mb)": {"r²SCAN, whole hole": "533.5 (1.46)", "r²SCAN, half a hole": "533.4 (1.42), 540.0 (0.80)", "LAK, whole hole": "533.5 (1.45)"}, "edge_eV": {"r²SCAN, whole hole": 531.75, "r²SCAN, half a hole": 531.59, "LAK, whole hole": 531.72}, "mean_energy_eV": {"r²SCAN, whole hole": 537.67, "r²SCAN, half a hole": 537.8, "LAK, whole hole": 537.64}}, {"O": "atom 145", "neighbours_(and_how_many_O_each_metal_has)": "Ga at 1.89 Å (5 O), In at 2.17 Å (6 O), In at 2.24 Å (6 O), In at 2.36 Å (6 O)", "initial-state_shift_in_r²SCAN_eV": 0.19, "cross-section_in_Mb_at_every_0.5_eV_from_528_eV": {"r²SCAN, whole hole": "0.00 0.00 0.00 0.00 0.00 0.00 0.02 0.07 0.22 0.48 0.80 1.00 0.92 0.81 0.72 0.64 0.60 0.67 0.84 0.94 0.92 0.95 0.95 0.86 0.78 0.68 0.57 0.44 0.32 0.27 0.27 0.27 0.26 0.24 0.21 0.21 0.22 0.25 0.27 0.30 0.33"}, "peaks_in_eV_(and_Mb)": {"r²SCAN, whole hole": "533.5 (1.00), 538.7 (0.96)", "r²SCAN, half a hole": "533.5 (1.02), 538.8 (1.17)", "LAK, whole hole": "533.5 (0.97), 537.5 (0.92), 538.7 (0.93)"}, "edge_eV": {"r²SCAN, whole hole": 532.06, "r²SCAN, half a hole": 531.9, "LAK, whole hole": 532.05}, "mean_energy_eV": {"r²SCAN, whole hole": 538.26, "r²SCAN, half a hole": 538.55, "LAK, whole hole": 538.27}}, {"O": "atom 109", "neighbours_(and_how_many_O_each_metal_has)": "Ga at 1.94 Å (5 O), In at 2.08 Å (5 O), In at 2.20 Å (6 O), In at 2.24 Å (6 O)", "initial-state_shift_in_r²SCAN_eV": 0.3, "cross-section_in_Mb_at_every_0.5_eV_from_528_eV": {"r²SCAN, whole hole": "0.00 0.00 0.00 0.00 0.00 0.01 0.03 0.10 0.24 0.44 0.63 0.86 1.04 1.06 0.93 0.79 0.70 0.55 0.45 0.50 0.63 0.71 0.74 0.78 0.86 0.86 0.72 0.58 0.51 0.45 0.40 0.36 0.33 0.33 0.32 0.29 0.27 0.27 0.28 0.28 0.27"}, "peaks_in_eV_(and_Mb)": {"r²SCAN, whole hole": "534.3 (1.07), 540.2 (0.88)", "r²SCAN, half a hole": "534.7 (1.17), 540.2 (1.05)", "LAK, whole hole": "534.3 (1.05), 540.2 (0.84)"}, "edge_eV": {"r²SCAN, whole hole": 532.04, "r²SCAN, half a hole": 531.85, "LAK, whole hole": 532.01}, "mean_energy_eV": {"r²SCAN, whole hole": 538.59, "r²SCAN, half a hole": 538.84, "LAK, whole hole": 538.58}}, {"O": "atom 137", "neighbours_(and_how_many_O_each_metal_has)": "Ga at 1.81 Å (4 O), Ga at 1.85 Å (4 O), Zn at 1.95 Å (4 O)", "initial-state_shift_in_r²SCAN_eV": -0.39, "cross-section_in_Mb_at_every_0.5_eV_from_528_eV": {"r²SCAN, whole hole": "0.00 0.00 0.00 0.00 0.00 0.00 0.02 0.05 0.12 0.24 0.43 0.59 0.69 0.71 0.66 0.68 0.86 1.07 1.13 1.15 1.21 1.04 0.84 0.70 0.61 0.53 0.47 0.47 0.51 0.48 0.41 0.38 0.38 0.36 0.34 0.34 0.33 0.32 0.32 0.33 0.33"}, "peaks_in_eV_(and_Mb)": {"r²SCAN, whole hole": "534.3 (0.72), 537.9 (1.21), 542.1 (0.51)", "r²SCAN, half a hole": "534.2 (0.61), 538.0 (1.33), 541.7 (0.70)", "LAK, whole hole": "534.3 (0.67), 537.9 (1.18), 542.1 (0.50)"}, "edge_eV": {"r²SCAN, whole hole": 532.54, "r²SCAN, half a hole": 532.57, "LAK, whole hole": 532.51}, "mean_energy_eV": {"r²SCAN, whole hole": 538.94, "r²SCAN, half a hole": 539.46, "LAK, whole hole": 538.92}}, {"O": "atom 151", "neighbours_(and_how_many_O_each_metal_has)": "Ga at 1.84 Å (4 O), Ga at 1.87 Å (4 O), Zn at 1.97 Å (4 O)", "initial-state_shift_in_r²SCAN_eV": 0.45, "cross-section_in_Mb_at_every_0.5_eV_from_528_eV": {"r²SCAN, whole hole": "0.00 0.00 0.00 0.00 0.00 0.00 0.00 0.02 0.07 0.20 0.43 0.77 1.00 1.06 1.12 1.11 1.03 0.89 0.79 0.73 0.72 0.72 0.66 0.62 0.60 0.57 0.51 0.45 0.43 0.44 0.46 0.44 0.39 0.35 0.32 0.29 0.29 0.30 0.29 0.28 0.30"}, "peaks_in_eV_(and_Mb)": {"r²SCAN, whole hole": "535.2 (1.13)", "r²SCAN, half a hole": "535.7 (1.19), 542.9 (0.65)", "LAK, whole hole": "535.4 (1.10)"}, "edge_eV": {"r²SCAN, whole hole": 532.62, "r²SCAN, half a hole": 532.63, "LAK, whole hole": 532.59}, "mean_energy_eV": {"r²SCAN, whole hole": 538.6, "r²SCAN, half a hole": 539.02, "LAK, whole hole": 538.57}}, {"O": "atom 156", "neighbours_(and_how_many_O_each_metal_has)": "Ga at 1.83 Å (4 O), Ga at 1.93 Å (5 O), Zn at 2.04 Å (4 O)", "initial-state_shift_in_r²SCAN_eV": -0.32, "cross-section_in_Mb_at_every_0.5_eV_from_528_eV": {"r²SCAN, whole hole": "0.00 0.00 0.00 0.00 0.00 0.01 0.03 0.09 0.19 0.32 0.45 0.70 1.06 1.15 0.94 0.79 0.73 0.74 0.81 0.86 0.84 0.83 0.86 0.84 0.73 0.63 0.54 0.43 0.38 0.38 0.35 0.33 0.30 0.31 0.36 0.38 0.37 0.35 0.32 0.33 0.32"}, "peaks_in_eV_(and_Mb)": {"r²SCAN, whole hole": "534.3 (1.17), 537.6 (0.87), 539.1 (0.87), 545.5 (0.38)", "r²SCAN, half a hole": "534.5 (1.02), 537.1 (0.94), 540.0 (1.04), 545.0 (0.43)", "LAK, whole hole": "534.3 (1.13), 537.5 (0.83), 539.1 (0.82), 545.5 (0.37)"}, "edge_eV": {"r²SCAN, whole hole": 532.24, "r²SCAN, half a hole": 532.43, "LAK, whole hole": 532.21}, "mean_energy_eV": {"r²SCAN, whole hole": 538.66, "r²SCAN, half a hole": 539.06, "LAK, whole hole": 538.64}}, {"O": "atom 78", "neighbours_(and_how_many_O_each_metal_has)": "Zn at 1.92 Å (4 O), Zn at 1.94 Å (4 O), Zn at 2.12 Å (4 O), In at 2.12 Å (5 O)", "initial-state_shift_in_r²SCAN_eV": 0.33, "cross-section_in_Mb_at_every_0.5_eV_from_528_eV": {"r²SCAN, whole hole": "0.00 0.00 0.00 0.00 0.00 0.00 0.02 0.07 0.18 0.34 0.56 0.89 1.22 1.33 1.16 1.01 0.91 0.78 0.70 0.66 0.63 0.58 0.52 0.45 0.41 0.38 0.35 0.33 0.34 0.35 0.36 0.37 0.40 0.43 0.44 0.47 0.50 0.48 0.47 0.48 0.47"}, "peaks_in_eV_(and_Mb)": {"r²SCAN, whole hole": "534.4 (1.34)", "r²SCAN, half a hole": "535.5 (1.28)", "LAK, whole hole": "534.3 (1.32)"}, "edge_eV": {"r²SCAN, whole hole": 532.24, "r²SCAN, half a hole": 532.12, "LAK, whole hole": 532.2}, "mean_energy_eV": {"r²SCAN, whole hole": 538.72, "r²SCAN, half a hole": 538.9, "LAK, whole hole": 538.66}}, {"O": "atom 131", "neighbours_(and_how_many_O_each_metal_has)": "Ga at 1.81 Å (4 O), Ga at 1.84 Å (4 O), Zn at 1.92 Å (4 O)", "initial-state_shift_in_r²SCAN_eV": -0.18, "cross-section_in_Mb_at_every_0.5_eV_from_528_eV": {"r²SCAN, whole hole": "0.00 0.00 0.00 0.00 0.00 0.00 0.01 0.03 0.08 0.16 0.29 0.47 0.68 0.92 1.00 1.00 1.11 1.10 0.95 0.81 0.74 0.77 0.82 0.78 0.69 0.61 0.54 0.48 0.40 0.39 0.43 0.41 0.39 0.38 0.36 0.35 0.33 0.31 0.31 0.31 0.31"}, "peaks_in_eV_(and_Mb)": {"r²SCAN, whole hole": "536.2 (1.13), 539.0 (0.82), 543.0 (0.43)", "r²SCAN, half a hole": "536.6 (1.26), 539.5 (1.04), 542.7 (0.56)", "LAK, whole hole": "536.0 (1.11), 539.0 (0.79), 543.1 (0.42)"}, "edge_eV": {"r²SCAN, whole hole": 532.87, "r²SCAN, half a hole": 533.01, "LAK, whole hole": 532.82}, "mean_energy_eV": {"r²SCAN, whole hole": 538.93, "r²SCAN, half a hole": 539.4, "LAK, whole hole": 538.88}}], "mean_spectrum_of_those_atoms": {"cross-section_in_Mb_at_every_0.5_eV_from_528_eV": {"r²SCAN, whole hole": "0.00 0.00 0.00 0.00 0.00 0.00 0.02 0.07 0.18 0.37 0.60 0.84 0.97 0.99 0.91 0.84 0.83 0.80 0.78 0.79 0.79 0.78 0.75 0.70 0.66 0.61 0.53 0.45 0.40 0.38 0.37 0.35 0.33 0.33 0.32 0.32 0.32 0.32 0.31 0.32 0.33", "r²SCAN, half a hole": "0.00 0.00 0.00 0.00 0.00 0.02 0.05 0.11 0.22 0.36 0.55 0.75 0.86 0.91 0.91 0.91 0.92 0.95 0.94 0.92 0.92 0.94 0.93 0.92 0.90 0.82 0.70 0.60 0.54 0.51 0.48 0.44 0.42 0.40 0.40 0.38 0.37 0.36 0.37 0.37 0.37", "LAK, whole hole": "0.00 0.00 0.00 0.00 0.00 0.01 0.03 0.08 0.19 0.37 0.61 0.85 0.96 0.96 0.88 0.83 0.81 0.77 0.75 0.75 0.76 0.74 0.71 0.67 0.63 0.58 0.51 0.44 0.39 0.37 0.36 0.34 0.33 0.33 0.32 0.32 0.31 0.31 0.31 0.31 0.32"}, "peaks_in_eV_(and_Mb)": {"r²SCAN, whole hole": "534.3 (0.99)", "r²SCAN, half a hole": "536.7 (0.95)", "LAK, whole hole": "534.2 (0.97)"}, "edge_eV": {"r²SCAN, whole hole": 532.2, "r²SCAN, half a hole": 532.13, "LAK, whole hole": 532.18}, "mean_energy_eV": {"r²SCAN, whole hole": 538.55, "r²SCAN, half a hole": 538.88, "LAK, whole hole": 538.53}}, "run_times": ["r²SCAN ground state, with core levels and field gradients, in VASP (168 atoms): 926 s on 16 vCPUs (AMD EPYC).", "r²SCAN single point with a core hole, and its absorption at that density, in VASP, 8 runs (168 atoms): 1,575 to 2,697 s each on 16 vCPUs (AMD EPYC, Intel Xeon).", "r²SCAN single point with half a core hole, and its absorption at that density, in VASP, 8 runs (168 atoms): 1,523 to 3,783 s each on 16 vCPUs (AMD EPYC, Intel Xeon).", "LAK single point with a core hole, and its absorption at that density, in VASP, 8 runs (168 atoms): 1,485 to 3,984 s each on 16 vCPUs (AMD EPYC, Intel Xeon).", "LAK ground state, with core levels and field gradients, in VASP (168 atoms): 609 s on 16 vCPUs (Intel Xeon)."]}